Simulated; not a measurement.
{"formula": "Ba4Fe3O10", "space_group": "Cmce", "property": "electric field gradients and quadrupole couplings", "method": {"name": "r²SCAN+U (U = 2.5 eV on Fe)", "program": "dft", "known_error": "In our tests on 74 crystals, none a known magnet or with a U, 83 quadrupole couplings lay typically 10% from the measured ones, but small ones can be far off, and in four salts with nearly degenerate d orbitals Fe's Mössbauer splittings were mostly 1.6 to 3 times too large."}, "notes": ["The gradients are for atoms at rest. Vzz is the tensor's principal value of largest size. A coupling is the size of eQVzz/h, for the isotope's tabulated quadrupole moment Q (Stone, IAEA, INDC(NDS)-0833, 2021). A site's number counts its element's sites in the structure's order.", "The gradients are those of the magnetic state, whose order, uneven filling of the orbitals or slight distortion can give a site a gradient or an asymmetry that the structure's symmetry forbids. Where it makes a site's atoms differ, the largest is given. An NQR line leaves out the hyperfine field of that order, which would split it.", "The remaining notes are on the crystal's structure and ground state.", "In our tests on oxides, the gap in r²SCAN with a U missed measured ones by 0.5 eV on average, and was about as often too wide as too narrow.", "r²SCAN+U can choose the wrong magnetic order, or give one to a crystal that really has none."], "caution": "The crystal's structure or ground state is in some doubt; see the notes after the results.", "values": {"sites": {"Ba1": {"Vzz_1e21_V_per_m2": 5.75, "asymmetry": 0.41, "isotope": "137Ba", "quadrupole_coupling_size_MHz": 32.8, "highest_NQR_line_MHz": 16.9}, "Ba2": {"Vzz_1e21_V_per_m2": 9.93, "asymmetry": 0.35, "isotope": "137Ba", "quadrupole_coupling_size_MHz": 56.7, "highest_NQR_line_MHz": 28.9}, "Fe1": {"Vzz_1e21_V_per_m2": 14.8, "asymmetry": 0.23}, "Fe2": {"Vzz_1e21_V_per_m2": -3.14, "asymmetry": 0.06}, "O1": {"Vzz_1e21_V_per_m2": 13.6, "asymmetry": 0.24, "Vzz_axis": "towards a neighbouring Fe", "isotope": "17O", "quadrupole_coupling_size_MHz": 8.4, "highest_NQR_line_MHz": 2.49}, "O2": {"Vzz_1e21_V_per_m2": -8.56, "asymmetry": 0.33, "Vzz_axis": "along a", "isotope": "17O", "quadrupole_coupling_size_MHz": 5.3, "highest_NQR_line_MHz": 1.56}, "O3": {"Vzz_1e21_V_per_m2": 7.33, "asymmetry": 0.04, "Vzz_axis": "towards a neighbouring Fe", "isotope": "17O", "quadrupole_coupling_size_MHz": 4.54, "highest_NQR_line_MHz": 1.36}, "O4": {"Vzz_1e21_V_per_m2": -7.27, "asymmetry": 0.59, "Vzz_axis": "at 90° to its shortest bond (to Fe)", "isotope": "17O", "quadrupole_coupling_size_MHz": 4.5, "highest_NQR_line_MHz": 1.27}}}, "structure": {"cell": {"a": 5.729, "b": 13.098, "c": 12.891}, "sites": [["Ba", "8f", 0, 0.0355, 0.361], ["Ba", "8f", 0, 0.2422, 0.1074], ["Fe", "4a", 0, 0, 0], ["Fe", "8f", 0, 0.1262, 0.8469], ["O", "8e", 0.25, 0.3774, 0.25], ["O", "8f", 0, 0.0287, 0.1467], ["O", "8f", 0, 0.2356, 0.3551], ["O", "16g", 0.22, 0.1017, 0.9685]], "relaxed_in": "r²SCAN+U (U = 2.5 eV on Fe)", "starting_structure": "a guess, made by putting other elements into another crystal's structure, and relaxing or resizing it with learned potentials"}, "ground_state": {"method": "r²SCAN+U", "program": "dft", "energy_above_hull_meV_per_atom": 13, "magnetic_order": "ferrimagnetic", "kind_of_order_is_decided_in_this_method": false}, "notes_on_the_results": {"notes": ["By Löwdin's projections, O1's p orbital along the axis of Vzz holds 1.46 electrons, and the two across it 1.76 each on average; O2's p orbital along the axis of Vzz holds 1.79 electrons, and the two across it 1.60 each on average; O3's p orbital along the axis of Vzz holds 1.51 electrons, and the two across it 1.72 each on average. These counts move charge from anions to cations, so they compare only between sites with like neighbours, and to about 0.03 electron. In our tests such counts followed large changes of a gradient, but not always those of about 10%.", "The remaining notes are on the crystal's structure and ground state.", "The magnetic order is undecided, since the lowest states are too close to rank with confidence.", "The electrons with a U may settle in several states, and this is the lowest that a search found in this cell."]}, "run_times": {"this_property": ["r²SCAN+U single point with electric field gradients (34 atoms, 80 k-points, spin-polarised): 71 s on 16 vCPUs (AMD EPYC).", "r²SCAN+U single point (34 atoms, 80 k-points, spin-polarised): 60 s on 16 vCPUs (AMD EPYC).", "Together these used 35 vCPU-minutes."]}}